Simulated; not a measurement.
{"formula": "Na3BaSr2Bi3", "space_group": "Amm2", "property": "electric field gradients and quadrupole couplings", "method": {"name": "r²SCAN+rVV10", "program": "dft", "known_error": "In our tests on 74 crystals, 83 quadrupole couplings of various elements lay typically 10% from the measured ones, and within 25% four times in five, though small ones can be far off."}, "notes": ["The gradients are for atoms at rest. Vzz is the tensor's principal value of largest size. A coupling is the size of eQVzz/h, for the isotope's tabulated quadrupole moment Q (Stone, IAEA, INDC(NDS)-0833, 2021, and for Bi arXiv:2503.19488). A site's number counts its element's sites in the structure's order. The gradients are calculated with harder PAW data than usual, which can change the gradients at elements other than Bi by about a tenth.", "Spin–orbit coupling is left out, which can move the gradients at and beside Bi. In our tests it moved some heavy elements' by next to nothing, and Bi's in Bi₂Se₃ by over half.", "The remaining notes are on the crystal's structure and ground state.", "The ground state's two gaps alone don't show whether spin–orbit coupling has inverted the bands.", "Without spin–orbit coupling, the gap in r²SCAN+rVV10 of a compound of Pb, Bi or Po can be far wider than the real one, as it is in PbTe and Bi₂Te₃.", "With spin–orbit coupling a gap in r²SCAN+rVV10 is usually too narrow, unless the bands are inverted, so it needn't be nearer the real one than the gap without."], "values": {"sites": {"Na1": {"Vzz_1e21_V_per_m2": 0.22, "asymmetry": 0.31, "isotope": "23Na", "quadrupole_coupling_size_MHz": 0.544, "highest_NQR_line_MHz": 0.276}, "Na2": {"Vzz_1e21_V_per_m2": -0.41, "asymmetry": 0.29, "isotope": "23Na", "quadrupole_coupling_size_MHz": 1.03, "highest_NQR_line_MHz": 0.521}, "Ba": {"Vzz_1e21_V_per_m2": 8.35, "asymmetry": 0.15, "isotope": "137Ba", "quadrupole_coupling_size_MHz": 47.7, "highest_NQR_line_MHz": 23.9}, "Sr": {"Vzz_1e21_V_per_m2": 4.27, "asymmetry": 0.07, "isotope": "87Sr", "quadrupole_coupling_size_MHz": 31.5, "highest_NQR_line_MHz": 5.25}, "Bi1": {"Vzz_1e21_V_per_m2": -13.1, "asymmetry": 0.22, "Vzz_axis": "along a", "isotope": "209Bi", "quadrupole_coupling_size_MHz": 134, "highest_NQR_line_MHz": 22.2}, "Bi2": {"Vzz_1e21_V_per_m2": 6.12, "asymmetry": 0.68, "Vzz_axis": "at 86° to its shortest bond (to Na)", "isotope": "209Bi", "quadrupole_coupling_size_MHz": 62.4, "highest_NQR_line_MHz": 10.0}}}, "structure": {"cell": {"a": 4.996, "b": 14.738, "c": 8.337}, "sites": [["Na", "2a", 0, 0, 0], ["Na", "4d", 0, 0.1205, 0.3601], ["Ba", "2b", 0.5, 0, 0.6648], ["Sr", "4e", 0.5, 0.2086, 0.0348], ["Bi", "2b", 0.5, 0, 0.2338], ["Bi", "4d", 0, 0.1712, 0.7437]], "relaxed_in": "r²SCAN+rVV10", "starting_structure": "a calculated one from the Open Quantum Materials Database"}, "ground_state": {"method": "r²SCAN+rVV10", "program": "dft", "energy_above_hull_meV_per_atom": 1, "magnetic_order": "none"}, "notes_on_the_results": {"notes": ["By Löwdin's projections, Bi1's p orbital along the axis of Vzz holds 1.53 electrons, and the two across it 1.43 each on average; Bi2's p orbital along the axis of Vzz holds 1.41 electrons, and the two across it 1.39 each on average. These counts move charge from anions to cations, so they compare only between sites with like neighbours, and to about 0.03 electron. In our tests an imbalance of under 0.2 electron followed the gradient poorly."]}, "run_times": {"this_property": ["r²SCAN+rVV10 single point with electric field gradients (9 atoms, 120 k-points, 800 eV cutoff): 94 s on 4 vCPUs (Intel Xeon).", "r²SCAN+rVV10 single point (9 atoms, 120 k-points): 38 s on 4 vCPUs (Intel Xeon).", "Together these used 8.8 vCPU-minutes."]}}